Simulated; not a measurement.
{"material": "amorphous SiO₂/largely crystalline HfO₂ with an oxide layer of 75% Y and 25% Ga", "family": "dipole layers between amorphous silica and largely crystalline hafnia", "design": {"dopant": "Ga", "codopant": "Y", "share": 75}, "added_cations_1e14_per_cm2": {"Ga": 1.81, "Y": 5.44}, "method": "Learned potentials made this structure. NEP89 quenched the two films, and PET-MAD relaxed them, and then, with every mass set to 25 u, melted the middle of the stack at 5000 K, held it at 3200 K for 4.5 ps, cooled it to 1400 K in 9 ps and then to 100 K, and relaxed it. r²SCAN at 500 eV (PAW, Γ point, dipole correction) then relaxed it for up to 12 steps, towards 0.12 eV/Å. Atoms tagged 0 stayed where the potentials put them, and those tagged 2 moved as one body. The undoped stacks' and crystalline oxides' values were calculated beforehand in the DFT code, with the same PAW files. A threshold shift is the vacuum step of a blank, which is the same stack with a layer of HfO₂, less this stack's.", "check_against_measurements": "This method missed its check: for six elements, differences between mean shifts were 0.32 V off, where 0.25 was allowed and predicting no change gives 0.44. That supports a large change's direction, and not its size. The other quantities are unchecked. No measured shift was compared for Ga. Measured with Y alone, in other stacks: −0.14 V for 0.1 nm of its oxide, and −0.22 V for 0.7 nm (Zheng et al., IEEE Transactions on Electron Devices, 2022).", "limits": "There is no silicon channel, gate metal or fixed charge, and the layer was put at the interface by hand. The potentials have no explicit long-range electrostatics. PET-MAD's energies favour large dipoles more than r²SCAN's do, so it probably exaggerates differences between layers. The slab's free faces can set its gap. The melt's height is fixed by an assumed volume for each oxide, which the added thickness mostly repeats.", "note": "This is one small glass. Its step scatters from glass to glass by 0.6 to 1.2 V, depending on the layer, so only the mean of many is a prediction. A state's shares are as the DFT code divides it among the atoms, and another division would give other shares.", "zero_of_the_shifts": "The blank only adds HfO₂ to HfO₂, which should shift nothing, yet its vacuum step lies 0.26 ± 0.05 V from that of the stack with no layer, for an unknown cause. So the zero of these shifts is unsure by about that much, and those from the blank were mostly more negative than the measured ones. This layer's mean shift is negative from the blank and positive from the stack with no layer, so the calculation doesn't show which way it moves a threshold.", "threshold_shift_of_all_cells_V": {"mean": -0.229, "standard_error": 0.067, "cells": 128, "mean_from_the_stack_with_no_layer": 0.036}, "r2SCAN": {"vacuum_step_hafnia_less_silica_eV": -1.899, "slab_gap_eV": 3.495, "highest_filled_state_shares": {"Si": 0.0, "O": 0.93, "Hf": 0.0, "Y": 0.06, "Ga": 0.0}, "lowest_empty_state_shares": {"Si": 0.0, "O": 0.39, "Hf": 0.61, "Y": 0.0, "Ga": 0.0}, "threshold_shift_V": 0.391, "largest_force_left_eV_per_angstrom": 0.075, "dopants": {"Ga": {"effective_coordination_number": 3.79, "oxygen_bond_angstrom": 1.845, "share_of_its_oxygens_on_Si": 0.25, "share_of_its_oxygens_on_Hf": 0.75}, "Y": {"effective_coordination_number": 4.92, "oxygen_bond_angstrom": 2.22, "share_of_its_oxygens_on_Si": 0.56, "share_of_its_oxygens_on_Hf": 0.44}}, "Si_O_Si_bridges": 41, "oxygens_on_one_Si": 14, "O_O_bonds": 0}, "structure_from_the_learned_potentials": {"cell_angstrom": [10.5, 10.5, 29.0], "elements": "Si O O O O O O Si O Si O O Si O Si Si O O O O O O O Si O Si Si Si O Si O O Si O Si O O O Si Si O O O O O O Si Si O O O O O O Si Si O O O O O Si Si O O O O Si O Si O Si O Hf Hf O Hf Hf Hf O O Hf Hf O O Hf Hf O Hf O O O O O O O Hf O Hf Hf O O O Hf O O O O O O Hf O O Hf O O O Hf O O O Hf O O O Hf O Hf O O O O O O O Hf Hf O Hf Hf O O O O Y Y Ga O O O O O O Ga O O O O O Y Y Y Y O", "tags": "00010101010100010110011010101001110000010110100111100011001011001011111012222121222122121121212221111221221122111111122222211221112121211221211111111111111111111111", "positions_angstrom": [[4.192, 7.309, 6.219], [10.113, 2.678, 6.895], [5.676, 0.878, 5.097], [3.359, 4.586, 11.793], [7.445, 2.252, 6.602], [4.46, 7.036, 12.278], [2.158, 2.069, 6.373], [5.047, 8.539, 11.87], [2.629, 6.923, 5.991], [2.218, 2.106, 15.558], [1.363, 6.406, 8.32], [2.513, 6.775, 10.574], [7.486, 5.762, 8.553], [6.693, 7.176, 8.44], [5.198, 10.013, 5.916], [8.225, 0.341, 9.753], [8.448, 8.192, 6.352], [7.757, 5.084, 9.97], [0.735, 9.537, 12.314], [10.499, 6.681, 5.952], [5.989, 3.708, 5.229], [2.458, 2.955, 14.099], [0.21, 7.467, 10.787], [3.377, 1.341, 7.169], [1.736, 7.423, 13.293], [1.363, 6.176, 6.692], [10.004, 0.183, 12.403], [5.959, 2.256, 5.979], [4.958, 2.129, 11.898], [1.162, 3.162, 7.055], [6.44, 9.789, 6.937], [7.989, 5.384, 12.506], [1.085, 6.318, 9.954], [9.284, 0.153, 10.964], [8.837, 1.728, 7.2], [5.156, 6.067, 5.86], [8.263, 9.516, 8.755], [6.666, 4.734, 7.599], [5.213, 7.354, 9.057], [9.062, 5.855, 13.608], [4.788, 8.552, 5.313], [8.309, 5.814, 15.062], [4.753, 5.986, 9.807], [4.737, 2.256, 7.079], [6.818, 0.661, 10.541], [1.644, 3.34, 8.611], [6.424, 5.077, 6.005], [6.572, 1.617, 11.862], [4.062, 3.217, 9.691], [1.934, 0.607, 15.049], [10.184, 4.671, 13.739], [8.926, 6.031, 7.87], [8.643, 1.626, 8.807], [3.774, 10.405, 6.585], [4.52, 3.529, 11.204], [7.342, 4.464, 11.387], [4.245, 7.67, 7.816], [7.83, 5.786, 5.504], [5.187, 8.496, 10.214], [1.404, 4.589, 6.368], [9.677, 7.305, 13.188], [0.495, 7.869, 12.353], [8.938, 6.659, 6.359], [8.978, 0.225, 6.587], [0.307, 1.542, 12.705], [2.813, 1.052, 8.666], [0.631, 4.918, 10.593], [2.631, 2.423, 9.53], [2.194, 2.103, 11.046], [3.817, 6.099, 11.159], [5.742, 4.526, 11.526], [8.029, 9.513, 7.145], [6.403, 7.255, 17.287], [9.591, 1.559, 23.476], [4.343, 9.393, 22.375], [0.844, 7.954, 23.9], [6.092, 1.558, 23.477], [0.759, 3.271, 18.625], [9.591, 6.809, 23.475], [5.246, 4.872, 15.142], [2.593, 8.276, 22.083], [7.841, 9.396, 22.379], [2.592, 6.806, 23.472], [4.367, 4.459, 20.279], [0.838, 5.513, 23.842], [0.842, 4.142, 22.374], [9.529, 5.922, 19.656], [7.837, 5.515, 23.849], [2.653, 0.15, 19.818], [4.424, 6.972, 19.518], [7.843, 2.708, 23.902], [10.056, 9.973, 18.021], [6.092, 3.028, 22.087], [9.51, 7.4, 18.168], [7.843, 7.957, 23.903], [4.341, 7.954, 23.901], [7.84, 4.145, 22.377], [0.866, 6.867, 19.837], [7.805, 8.574, 18.034], [5.909, 0.354, 19.729], [7.684, 7.03, 19.771], [2.592, 3.026, 22.082], [4.34, 2.705, 23.901], [4.278, 8.218, 17.821], [7.837, 0.266, 23.851], [9.58, 0.306, 21.892], [4.354, 9.571, 20.339], [2.534, 4.231, 18.386], [0.844, 2.704, 23.9], [2.587, 0.302, 21.89], [2.641, 5.761, 19.678], [2.69, 9.536, 18.157], [4.007, 8.098, 15.869], [6.674, 5.478, 16.295], [5.861, 9.585, 18.184], [2.3, 5.421, 15.42], [7.906, 9.981, 19.889], [0.842, 9.392, 22.374], [9.59, 8.28, 22.087], [6.087, 0.305, 21.891], [0.838, 0.263, 23.844], [4.342, 4.143, 22.374], [2.588, 5.551, 21.89], [6.469, 2.066, 18.858], [5.809, 4.871, 18.095], [6.092, 6.806, 23.476], [6.086, 5.554, 21.889], [6.06, 5.846, 19.817], [0.838, 9.532, 20.222], [0.782, 4.389, 20.297], [4.342, 0.263, 23.847], [9.183, 1.74, 15.568], [6.093, 8.279, 22.088], [4.11, 1.444, 19.505], [9.579, 5.555, 21.89], [2.284, 7.346, 15.234], [9.807, 0.437, 19.72], [9.591, 3.03, 22.087], [2.592, 1.556, 23.474], [0.888, 8.263, 18.269], [4.341, 5.512, 23.846], [1.174, 1.526, 19.571], [7.849, 4.433, 20.092], [9.912, 4.678, 18.066], [2.529, 0.597, 12.748], [10.109, 10.419, 15.779], [7.852, 3.236, 18.615], [6.438, 8.638, 12.642], [8.118, 9.315, 16.238], [2.517, 6.988, 17.908], [3.988, 9.683, 12.313], [3.631, 2.624, 16.249], [7.709, 3.857, 16.874], [3.588, 4.23, 15.11], [0.862, 8.329, 16.183], [6.78, 1.046, 13.308], [7.616, 2.877, 11.565], [9.205, 10.099, 13.67], [1.054, 2.667, 16.567], [9.608, 3.707, 15.773], [7.161, 9.736, 14.251], [4.487, 3.175, 18.326], [1.034, 3.674, 12.264], [9.356, 2.206, 18.906]]}, "structure_after_r2SCAN": {"cell_angstrom": [10.5, 10.5, 29.0], "elements": "Si O O O O O O Si O Si O O Si O Si Si O O O O O O O Si O Si Si Si O Si O O Si O Si O O O Si Si O O O O O O Si Si O O O O O O Si Si O O O O O Si Si O O O O Si O Si O Si O Hf Hf O Hf Hf Hf O O Hf Hf O O Hf Hf O Hf O O O O O O O Hf O Hf Hf O O O Hf O O O O O O Hf O O Hf O O O Hf O O O Hf O O O Hf O Hf O O O O O O O Hf Hf O Hf Hf O O O O Y Y Ga O O O O O O Ga O O O O O Y Y Y Y O", "tags": "00010101010100010110011010101001110000010110100111100011001011001011111012222121222122121121212221111221221122111111122222211221112121211221211111111111111111111111", "positions_angstrom": [[4.192, 7.309, 6.219], [10.113, 2.678, 6.895], [5.676, 0.878, 5.097], [3.408, 4.574, 11.741], [7.445, 2.252, 6.602], [4.499, 7.002, 12.283], [2.158, 2.069, 6.373], [5.122, 8.494, 11.87], [2.629, 6.923, 5.991], [2.42, 2.032, 15.337], [1.363, 6.406, 8.32], [2.552, 6.774, 10.543], [7.486, 5.762, 8.553], [6.693, 7.176, 8.44], [5.198, 10.013, 5.916], [8.262, 0.335, 9.736], [8.448, 8.192, 6.352], [7.788, 5.043, 9.943], [0.826, 9.589, 12.257], [10.499, 6.681, 5.952], [5.989, 3.708, 5.229], [2.637, 2.848, 13.868], [0.276, 7.564, 10.689], [3.377, 1.341, 7.169], [1.842, 7.437, 13.139], [1.363, 6.176, 6.692], [10.076, 0.22, 12.297], [5.959, 2.256, 5.979], [4.986, 2.108, 11.799], [1.162, 3.162, 7.055], [6.44, 9.789, 6.937], [8.061, 5.4, 12.452], [1.11, 6.355, 9.932], [9.416, 0.167, 10.843], [8.837, 1.728, 7.2], [5.156, 6.067, 5.86], [8.263, 9.516, 8.755], [6.666, 4.734, 7.599], [5.213, 7.354, 9.057], [9.18, 5.91, 13.491], [4.788, 8.552, 5.313], [8.477, 5.929, 14.952], [4.783, 5.974, 9.797], [4.737, 2.256, 7.079], [6.885, 0.627, 10.574], [1.644, 3.34, 8.611], [6.424, 5.077, 6.005], [6.599, 1.61, 11.858], [4.095, 3.237, 9.621], [2.103, 0.53, 14.874], [10.292, 4.716, 13.611], [8.926, 6.031, 7.87], [8.643, 1.626, 8.807], [3.774, 10.405, 6.585], [4.571, 3.526, 11.133], [7.391, 4.447, 11.372], [4.245, 7.67, 7.816], [7.83, 5.786, 5.504], [5.19, 8.486, 10.215], [1.404, 4.589, 6.368], [9.771, 7.357, 13.072], [0.585, 7.924, 12.256], [8.938, 6.659, 6.359], [8.978, 0.225, 6.587], [0.351, 1.577, 12.65], [2.813, 1.052, 8.666], [0.631, 4.973, 10.583], [2.665, 2.441, 9.49], [2.253, 2.12, 11.0], [3.846, 6.096, 11.14], [5.79, 4.505, 11.504], [8.029, 9.513, 7.145], [6.608, 7.194, 17.136], [9.881, 1.54, 23.151], [4.633, 9.373, 22.05], [1.134, 7.934, 23.574], [6.382, 1.538, 23.151], [1.032, 3.242, 18.329], [9.881, 6.789, 23.15], [5.479, 4.732, 14.881], [2.883, 8.256, 21.757], [8.131, 9.376, 22.053], [2.882, 6.786, 23.147], [4.65, 4.432, 19.965], [1.128, 5.493, 23.516], [1.132, 4.122, 22.048], [9.823, 5.885, 19.348], [8.127, 5.496, 23.523], [2.934, 0.118, 19.495], [4.677, 6.954, 19.248], [8.133, 2.688, 23.577], [10.301, 9.914, 17.735], [6.382, 3.008, 21.762], [9.793, 7.356, 17.89], [8.133, 7.937, 23.578], [4.631, 7.934, 23.576], [8.13, 4.126, 22.051], [1.174, 6.831, 19.512], [8.078, 8.517, 17.815], [6.187, 0.332, 19.413], [7.978, 7.0, 19.513], [2.882, 3.006, 21.756], [4.63, 2.685, 23.576], [4.579, 8.198, 17.537], [8.127, 0.247, 23.526], [9.87, 0.287, 21.566], [4.637, 9.539, 20.01], [2.808, 4.198, 18.072], [1.134, 2.684, 23.575], [2.877, 0.282, 21.565], [2.935, 5.727, 19.349], [2.966, 9.506, 17.846], [4.327, 8.074, 15.581], [6.843, 5.443, 16.042], [6.139, 9.595, 17.856], [2.567, 5.361, 15.065], [8.181, 9.937, 19.598], [1.132, 9.372, 22.049], [9.88, 8.261, 21.762], [6.377, 0.286, 21.566], [1.128, 0.244, 23.518], [4.632, 4.124, 22.048], [2.878, 5.532, 21.564], [6.745, 2.042, 18.574], [6.04, 4.821, 17.823], [6.382, 6.786, 23.15], [6.376, 5.535, 21.564], [6.33, 5.839, 19.501], [1.126, 9.503, 19.907], [1.061, 4.371, 19.982], [4.632, 0.243, 23.521], [9.388, 1.656, 15.467], [6.383, 8.259, 21.762], [4.388, 1.405, 19.183], [9.869, 5.536, 21.565], [2.576, 7.297, 15.007], [10.092, 0.412, 19.406], [9.881, 3.01, 21.762], [2.882, 1.537, 23.148], [1.172, 8.231, 17.96], [4.631, 5.492, 23.52], [1.447, 1.486, 19.237], [8.124, 4.408, 19.78], [10.162, 4.628, 17.762], [2.65, 0.599, 12.623], [10.286, 10.312, 15.501], [8.121, 3.204, 18.32], [6.539, 8.551, 12.589], [8.352, 9.192, 16.007], [2.818, 6.947, 17.551], [4.109, 9.653, 12.35], [3.856, 2.518, 15.986], [7.906, 3.834, 16.595], [3.815, 4.12, 14.807], [1.127, 8.286, 15.91], [6.718, 1.044, 13.317], [7.663, 2.862, 11.6], [9.199, 10.118, 13.49], [1.278, 2.659, 16.308], [9.79, 3.632, 15.551], [7.192, 9.707, 14.185], [4.752, 3.122, 18.01], [1.102, 3.68, 12.178], [9.621, 2.185, 18.637]]}, "run_times": ["melt and quench of 2 cells with the learned potential PET-MAD, 64 runs (164 atoms): 2,831 to 5,038 s each on 4 vCPUs (AMD EPYC, Intel Xeon).", "r²SCAN relaxation, 128 runs (164 atoms): 103 to 878 s each on 16 vCPUs (AMD EPYC, Intel Xeon).", "HSE06 single point, 4 runs (164 atoms): 434 to 702 s each on 16 vCPUs (AMD EPYC, Intel Xeon)."]}